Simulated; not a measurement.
{"formula": "K3Mo10O30", "space_group": "C2/m", "property": "sound speeds, the Debye temperature, and rough estimates of the thermal conductivity", "method": {"name": "Christoffel's equation for sound, starting from the crystal as relaxed in RPBE", "program": "dft", "run_in": "RPBE", "by_quantity": ["Debye temperature, longitudinal speed of sound, transverse speed of sound: RPBE, from the elastic constants"], "in_general": "The elastic constants, from strained cells in the ground state's own method, give the speeds and the Debye temperature. Cahill's model gives the conductivity of a glass, and Slack's formula a rough one for the crystal, with no scattering calculated and the anharmonicity guessed from Poisson's ratio. In our test on 51 measured crystals, with r²SCAN's elastic constants, Slack's was typically off by a factor of 2.6, either way. The ground state's own program gives the stresses. Our own scripts fit the elastic constants to them, and apply the published formulas."}, "caution": "Some of these results are doubtful; see the notes after them.", "structure": {"cell": {"a": 20.208, "b": 7.597, "c": 10.716, "beta": 122.37}, "sites": [["K", "2a", 0, 0, 0], ["K", "4i", 0.3104, 0, 0.7657], ["Mo", "4i", 0.2848, 0, 0.3398], ["Mo", "8j", 0.0707, 0.2449, 0.4487], ["Mo", "8j", 0.1409, 0.2512, 0.8475], ["O", "4e", 0.25, 0.25, 0], ["O", "4i", 0.074, 0, 0.4837], ["O", "4i", 0.1451, 0, 0.8295], ["O", "4i", 0.1935, 0, 0.1806], ["O", "4i", 0.2662, 0, 0.479], ["O", "4i", 0.3454, 0, 0.1891], ["O", "4i", 0.4219, 0, 0.5191], ["O", "8j", 0.0402, 0.2518, 0.6504], ["O", "8j", 0.1, 0.275, 0.9499], ["O", "8j", 0.086, 0.2415, 0.307], ["O", "8j", 0.1766, 0.2612, 0.6471]], "relaxed_in": "RPBE", "starting_structure": "a measured one from the Crystallography Open Database"}, "values": {"longitudinal_sound_speed_of_a_polycrystal_in_km/s": 3.99, "shear_sound_speed_of_a_polycrystal_in_km/s": 2.29, "Debye_mean_of_the_sound_speeds_in_km/s": 2.02, "highest_sound_speed_in_any_direction_in_km/s": 7.28, "lowest_sound_speed_in_any_direction_in_km/s": 1.24, "acoustic_impedance_of_a_polycrystal_in_MRayl": 14.8, "Debye_temperature_from_the_elastic_constants_in_K": 238, "least_lattice_thermal_conductivity_at_300_K_by_Cahill's_model_in_W/(m_K)": 0.7, "lattice_thermal_conductivity_at_300_K_by_Slack's_formula_in_W/(m_K)": null}, "notes_on_the_results": {"notes": ["Sound, from the elastic constants by the DFT code's RPBE: in a polycrystal 3.99 km/s lengthwise and 2.29 in shear, from a bulk modulus of 33.3 GPa, a shear modulus of 19.5 GPa and a density of 3.72 g/cm³. Its acoustic impedance is 14.8 MRayl.", "The three waves' speeds in km/s are 2.64, 1.99 and 1.97 along a; 7.28, 3.21 and 1.24 along b; 3.32, 2.05 and 1.81 along c. Over all directions they range from 1.24 to 7.28.", "Debye temperature: 238 K, from a mean speed of 2.02 km/s, which is over the single crystal's directions and weights the slowest waves most.", "Cahill's model gives 0.70 W/(m K) at 300 K for the conductivity that its lattice would have as a glass, which is roughly the least that it could have.", "In RPBE it is a metal, whose electrons carry and scatter heat, so Slack's estimate is left out.", "A strain moves atoms by up to 0.14 Å, so a constant may depend on the strain's size."]}, "run_times": {"this_calculation": ["RPBE relaxation in a fixed cell for the elastic constants, 19 runs (43 atoms, 245 k-points): from 4.9 min (8 steps) to 31 min (14 steps) on 16 vCPUs, summing to 3.7 h.", "RPBE single point for the elastic constants (43 atoms, 245 k-points): 38 s on 16 vCPUs (AMD EPYC).", "Together these used 59 vCPU-hours."]}}